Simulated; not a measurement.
{"subject": "Diffusion of one Sb adatom at a close-packed step of Mo(110)", "series": ["Adatoms at a close-packed step of Mo(110), in which the adatom changes", "Sb adatoms at a close-packed step of metals' bcc (110) faces, in which the substrate's metal changes"], "substrate": "The cell has Mo₈₀ and one adatom, in 10.89 × 11.76 Å at 90°, and is 24.7 Å high. It was cut from the bcc crystal (a = 3.143 Å in r²SCAN+rVV10), with close-packed rows along x, and its lowest 40 atoms are held. The slab is the vicinal (5 4 1) face, whose straight steps have no kinks and lie only four or five rows apart. The clean slab was relaxed in each semilocal method, also from one random shake, which found nothing lower by over 0.02 eV. No other reconstruction was tried, whatever the real face does.", "method": {"r²SCAN+rVV10": "Plane-wave PAW in the DFT code, with a cutoff of 450 eV (the middle of a smooth one), 3 × 3 k-points centred on Γ, Gaussian smearing of 0.15 eV extrapolated to zero, and a dipole correction. Sites and saddles were run without spin, unless a test of each found a lower magnetic state. Each site and saddle is converged to 0.03 eV/Å on DFT's own forces, and each saddle's DFT curvature along its path is negative or nearly zero, unless a doubt says otherwise. Forces had an SCF tolerance of 1e-6 eV an atom, which is looser than the default. Each energy had the default, and the program's search for lower electronic states. In a magnetic slab that search keeps the order of the slab's moments.", "PBEsol": "Converged in the same way at its own lattice constant (-0.4%), with a cutoff of 420 eV. Its points began at r²SCAN+rVV10's, and it had no search of its own for other sites or paths.", "RPBE": "Converged in the same way at its own lattice constant (+1.0%), with a cutoff of 420 eV. Its points began at r²SCAN+rVV10's, and it had no search of its own for other sites or paths.", "search": "The learned potential PET-MAD-S v1.6.0 and then PET-OMAD-S v1.0.0, corrected to this case's 36 r²SCAN+rVV10 points, proposed the structures. From 25 unlike places it found 4 sites and traced 5 paths between sites, and 2 exchanges with one surface atom, of which DFT followed the lowest if it came within about 0.6 eV of the hops. Every energy here is DFT's, but which sites a saddle joins, and the stability of each point in other directions, rest on that corrected potential.", "left_out": "The energies have no zero-point or thermal part, and no spin–orbit coupling. The cell is neutral, and the surface has no defects but those named."}, "known_errors": ["Against 5 measured barriers along steps, r²SCAN+rVV10's median error is 35% (0.27 eV), and against 10 measured Ehrlich–Schwoebel barriers it is 0.15 eV (120% of their mean size), with 0.68 eV the worst. PBEsol's are 39% and 136%, and RPBE's 30% and 98%. Always guessing the median measured value would err by 18% and 0.05 eV (44%), so both miss our marks. It was noticed afterwards that one measured descent probably counts from a trap at the step's brink. Counted so, r²SCAN+rVV10's median error falls to 0.10 eV (85%), which still misses. Real steps have kinks, at which descent can be easier. On flat faces, mostly of metals, r²SCAN+rVV10's barriers have a median error of 26% against 87 measurements, which misses our mark of 20%.", "Against 26 measured adsorption energies of metal atoms, nearly all on metals, r²SCAN+rVV10's median error is 26% (0.53 eV; always guessing the measured median gives 15%), and it binds too strongly in 21. That misses our mark of 10%.", "A harder search from other starts, begun on another potential, was made for 7 random cases of this sort (1 slower one had not ended, and may do worse). It changed none of 27 barriers by over 0.03 eV, and 1 more had a value in only one of the searches. Rearranged structures are only met by chance, and it met one over 0.1 eV below the usual search's lowest in none of those cases.", "In 4 random cases at steps, one more layer with a finer k-mesh and more vacuum changed barriers by a mean of 0.02 eV (4% of their mean size) and at most 0.05 eV, and adsorption energies by a mean of 0.01 eV (1% or less of their mean size) and at most 0.01 eV. It changed one case's Ehrlich–Schwoebel barriers by more, from +0.09 to -0.06 eV by a hop, and from -0.07 to -0.16 by exchange. Wider terraces weren't tried. "], "meanings": "An adsorption energy is from the clean slab and the free atom, and is negative where the atom binds. The terrace's hop runs along the step, between the first and second rows behind the edge's own. A barrier for descending counts from the lowest site at the brink, or from the terrace's if the brink has none. An Ehrlich–Schwoebel barrier is the descent's saddle less that of the terrace's hop. In an exchange the adatom takes the place of an atom of the edge, and pushes it out to the step's foot. Exchange on the terrace and along the foot isn't covered, though on some (100) faces it is the terrace's easier move.", "doubts": ["Some of these results are doubtful; see the notes after them."], "energies_eV": {"barrier for hopping on the terrace": {"r²SCAN+rVV10": 0.635, "PBEsol": 0.601, "RPBE": 0.553}, "barrier for hopping along the step's foot": {"r²SCAN+rVV10": 0.531, "PBEsol": 0.489, "RPBE": 0.447}, "barrier for descending by a hop": {"r²SCAN+rVV10": 0.89, "PBEsol": 0.902, "RPBE": 0.761}, "Ehrlich–Schwoebel barrier, by a hop": {"r²SCAN+rVV10": 0.533, "PBEsol": 0.547, "RPBE": 0.441}, "barrier for descending by exchange": {"r²SCAN+rVV10": 1.036, "PBEsol": 0.999, "RPBE": 0.965}, "Ehrlich–Schwoebel barrier, by exchange": {"r²SCAN+rVV10": 0.678, "PBEsol": 0.644, "RPBE": 0.645}, "energy at the step's foot, from the terrace": {"r²SCAN+rVV10": -0.504, "PBEsol": -0.523, "RPBE": -0.372}, "adsorption energy at the step's foot": {"r²SCAN+rVV10": -5.422, "PBEsol": -5.581, "RPBE": -4.533}}, "agreement_between_methods": ["The barrier for hopping along the step's foot spans 0.084 eV among these 3 methods, or 17% of their mean size.", "The adsorption energy at the step's foot spans 1.048 eV among these 3 methods, or 20% of their mean size.", "Of descent by a hop and descent by exchange, descent by a hop is lower in r²SCAN+rVV10, PBEsol and RPBE.", "They agree on the sign of each energy that more than one of them gives."], "rates_per_second": {"about": "At 25, 100, 250 and 400 °C, for crossing one copy of that saddle from the site that its barrier counts from, by transition-state theory with no tunnelling or recrossing. Every method takes r²SCAN+rVV10's prefactors, which treat the adatom alone, on a held slab, as a quantum harmonic oscillator. The prefactors haven't been checked against measurements, and an error of 0.1 eV in a barrier changes a rate 49-fold at 25 °C and 5.6-fold at 400 °C.", "hopping on the terrace": {"prefactor": "1.9e12, 1.9e12, 1.9e12, 1.9e12 (from vibrations of 1.7, 3.1 and 4.9 THz at the site, and 2.7 and 5.0 THz across the saddle)", "r²SCAN+rVV10": "3.5e1, 5.0e3, 1.4e6, 3.3e7", "PBEsol": "1.3e2, 1.4e4, 3.1e6, 6.0e7", "RPBE": "8.5e2, 6.4e4, 8.9e6, 1.4e8", "fastest_over_slowest": "24, 13, 6.2, 4.1"}, "hopping along the step's foot": {"prefactor": "1.8e12, 1.8e12, 1.8e12, 1.8e12 (from vibrations of 1.9, 3.2 and 4.3 THz at the site, and 3.4 and 4.3 THz across the saddle)", "r²SCAN+rVV10": "1.9e3, 1.2e5, 1.4e7, 1.9e8", "PBEsol": "9.8e3, 4.5e5, 3.5e7, 3.9e8", "RPBE": "5.0e4, 1.7e6, 8.9e7, 8.1e8", "fastest_over_slowest": "26, 14, 6.4, 4.3"}, "descending by a hop": {"prefactor": "1.8e12, 1.8e12, 1.8e12, 1.8e12 (from vibrations of 1.7, 2.9 and 4.8 THz at the site, and 2.7 and 5.0 THz across the saddle)", "r²SCAN+rVV10": "1.6e-3, 1.7e0, 4.7e3, 3.8e5", "PBEsol": "1.0e-3, 1.2e0, 3.6e3, 3.1e5", "RPBE": "2.4e-1, 9.3e1, 8.2e4, 3.5e6", "fastest_over_slowest": "2.4e2, 80, 23, 11"}, "descending by exchange": {"prefactor": "1.9e12, 1.9e12, 1.9e12, 1.9e12 (assumed to be that for hopping on the terrace, so these rates may be tenfold off or more)", "r²SCAN+rVV10": "5.8e-6, 1.9e-2, 2.0e2, 3.3e4", "PBEsol": "2.5e-5, 6.1e-2, 4.5e2, 6.3e4", "RPBE": "9.3e-5, 1.8e-1, 9.6e2, 1.1e5", "fastest_over_slowest": "16, 9.1, 4.8, 3.4"}}, "sites_and_saddles_in_r²SCAN+rVV10": {"terrace site": {"nearest_neighbours_A": "1 Mo at 2.70, 1 Mo at 2.71, 2 Mo at 3.04", "distance_beyond_the_edge's_row_A": -3.74, "height_over_the_edge's_row_A": 2.24, "most_displaced_atom_of_the_slab": "Mo, by 0.10 Å", "adatom's_Bader_charge_e": -0.44, "adatom's_Hirshfeld_moment_muB": 0.0, "cell's_moment_muB": 0.97, "change_in_the_work_function_eV": 0.08, "atoms_around_the_adatom_A": "Sb 0.00 0.00 0.00; Mo -0.96 -1.70 -1.87; Mo 0.94 0.92 -2.37; Mo -1.83 0.87 -2.27; Mo 1.82 -1.63 -1.81; Mo -0.03 -0.82 -4.20"}, "saddle on the terrace": {"energy_over_the_terrace_site_eV": 0.635, "nearest_neighbours_A": "1 Mo at 2.67, 1 Mo at 2.68", "distance_beyond_the_edge's_row_A": -3.75, "height_over_the_edge's_row_A": 2.33, "most_displaced_atom_of_the_slab": "Mo, by 0.13 Å", "adatom's_Bader_charge_e": -0.36, "adatom's_Hirshfeld_moment_muB": 0.0, "cell's_moment_muB": 0.97, "change_in_the_work_function_eV": 0.08, "adatom's_rough_share_of_the_motion_along_the_path": 0.96, "atoms_around_the_adatom_A": "Sb 0.00 0.00 0.00; Mo -0.52 0.93 -2.45; Mo 0.46 -1.78 -1.95; Mo 2.21 0.81 -2.40; Mo -2.28 -1.61 -1.93; Mo 3.16 -1.67 -1.95; Mo -3.21 0.86 -2.41"}, "site at the brink": {"energy_over_the_terrace_site_eV": 0.278, "nearest_neighbours_A": "1 Mo at 2.71, 1 Mo at 2.73, 1 Mo at 3.01, 1 Mo at 3.04", "distance_beyond_the_edge's_row_A": -1.12, "height_over_the_edge's_row_A": 2.2, "most_displaced_atom_of_the_slab": "Mo, by 0.12 Å", "adatom's_Bader_charge_e": -0.46, "adatom's_Hirshfeld_moment_muB": 0.0, "cell's_moment_muB": 1.02, "change_in_the_work_function_eV": 0.2, "atoms_around_the_adatom_A": "Sb 0.00 0.00 0.00; Mo 0.95 1.02 -2.33; Mo -1.00 -1.59 -1.98; Mo 1.82 -1.47 -1.89; Mo -1.79 0.95 -2.26; Mo -0.06 -0.76 -4.18"}, "saddle of the descent by a hop": {"energy_over_the_terrace_site_eV": 1.168, "nearest_neighbours_A": "1 Mo at 2.65, 1 Mo at 2.67", "distance_beyond_the_edge's_row_A": 1.03, "height_over_the_edge's_row_A": 2.05, "most_displaced_atom_of_the_slab": "Mo, by 0.09 Å", "adatom's_Bader_charge_e": -0.38, "adatom's_Hirshfeld_moment_muB": 0.0, "cell's_moment_muB": 1.06, "change_in_the_work_function_eV": 0.31, "adatom's_rough_share_of_the_motion_along_the_path": 0.99, "atoms_around_the_adatom_A": "Sb 0.00 0.00 0.00; Mo 1.42 0.61 -2.15; Mo -1.44 0.63 -2.16; Mo 0.44 3.06 -2.61; Mo 0.43 -1.15 -3.91; Mo 4.05 0.61 -2.19; Mo -2.30 3.12 -2.60; Mo -4.08 0.62 -2.19; Mo -0.49 1.39 -4.43"}, "saddle of the descent by exchange": {"energy_over_the_terrace_site_eV": 1.313, "nearest_neighbours_A": "1 Mo at 2.77, 1 Mo at 2.79, 1 Mo at 2.85, 1 Mo at 3.05", "distance_beyond_the_edge's_row_A": -0.81, "height_over_the_edge's_row_A": 1.85, "most_displaced_atom_of_the_slab": "Mo, by 1.18 Å, with its neighbours 1 Mo at 2.40, 1 Mo at 2.47, 1 Mo at 2.58 Å", "adatom's_Bader_charge_e": -0.54, "adatom's_Hirshfeld_moment_muB": 0.0, "cell's_moment_muB": 0.98, "change_in_the_work_function_eV": 0.15, "adatom's_rough_share_of_the_motion_along_the_path": 0.16, "atoms_around_the_adatom_A": "Sb 0.00 0.00 0.00; Mo -1.20 1.42 -2.06; Mo 0.12 -2.26 -1.63; Mo 1.53 1.34 -1.99; Mo 2.40 -1.07 -1.55; Mo -2.86 -1.11 -1.67; Mo 0.59 -0.43 -3.83"}, "site at the step's foot": {"energy_over_the_terrace_site_eV": -0.504, "nearest_neighbours_A": "1 Mo at 2.78, 1 Mo at 2.81, 1 Mo at 2.85, 1 Mo at 3.08, 1 Mo at 3.16, 1 Mo at 3.17", "distance_beyond_the_edge's_row_A": 2.65, "height_over_the_edge's_row_A": 0.2, "most_displaced_atom_of_the_slab": "Mo, by 0.12 Å", "adatom's_Bader_charge_e": -0.5, "adatom's_Hirshfeld_moment_muB": 0.0, "cell's_moment_muB": 1.03, "change_in_the_work_function_eV": 0.06, "atoms_around_the_adatom_A": "Sb 0.00 0.00 0.00; Mo 0.92 0.81 -2.50; Mo -0.94 -1.75 -1.99; Mo -0.98 2.59 -0.68; Mo -1.86 0.76 -2.34; Mo 1.80 -1.70 -1.96; Mo 1.82 2.50 -0.67"}, "saddle along the step's foot": {"energy_over_the_terrace_site_eV": 0.027, "nearest_neighbours_A": "1 Mo at 2.75, 1 Mo at 2.77, 1 Mo at 2.78", "distance_beyond_the_edge's_row_A": 2.72, "height_over_the_edge's_row_A": 0.3, "most_displaced_atom_of_the_slab": "Mo, by 0.10 Å", "adatom's_Bader_charge_e": -0.39, "adatom's_Hirshfeld_moment_muB": 0.0, "cell's_moment_muB": 1.06, "change_in_the_work_function_eV": 0.06, "adatom's_rough_share_of_the_motion_along_the_path": 0.95, "atoms_around_the_adatom_A": "Sb 0.00 0.00 0.00; Mo 0.51 -1.71 -2.09; Mo -0.42 0.86 -2.60; Mo 0.50 2.63 -0.77; Mo -2.21 -1.65 -2.11; Mo -2.22 2.58 -0.80; Mo 2.30 0.83 -2.52; Mo -3.15 0.83 -2.51"}}, "clean_surface": {"work_function_eV": {"r²SCAN+rVV10": 4.47, "PBEsol": 4.47, "RPBE": 4.2}, "largest_Hirshfeld_moment_of_an_atom_muB": {"r²SCAN+rVV10": 0.27, "PBEsol": 0.0, "RPBE": 0.0}}, "free_atom": {"moment_muB": {"r²SCAN+rVV10": 3.0, "PBEsol": 3.0, "RPBE": 3.0}}, "notes_on_the_results": {"doubts": ["The clean slab is magnetic in r²SCAN+rVV10 (up to 0.27 μB on an atom), but not in PBEsol and RPBE. That magnetism may be an error of the functional, which its values then carry."]}, "run_times": ["r²SCAN+rVV10 relaxation of a bulk metal in the DFT code (1 atoms): 9 s on 8 vCPUs (AMD EPYC).", "r²SCAN+rVV10 relaxation of a clean slab (80 atoms): 1,062 s on 16 vCPUs (AMD EPYC).", "search for sites and paths on the learned potential PET-MAD-S v1.6.0 (81 atoms): 200 s on 8 vCPUs (Intel Xeon).", "r²SCAN+rVV10 single points that steer the search in the DFT code, 3 runs (81 atoms): 302 to 820 s each on 16 vCPUs (AMD EPYC, Intel Xeon).", "search for sites and paths on the learned potential PET-OMAD-S v1.0.0, corrected to the DFT points so far, 2 runs (81 atoms): 372 to 486 s each on 8 vCPUs (AMD EPYC).", "r²SCAN+rVV10 points that settle a minimum, and its search for lower states, in the DFT code, 3 runs (81 atoms): 1,911 to 2,455 s each on 16 vCPUs (Intel Xeon).", "r²SCAN+rVV10 points that settle a saddle, and its search for lower states, in the DFT code, 4 runs (81 atoms): 1,406 to 2,536 s each on 16 vCPUs (AMD EPYC, Intel Xeon).", "r²SCAN+rVV10 single point of a clean slab, with the search for lower states, in the DFT code (80 atoms): 1,233 s on 16 vCPUs (AMD EPYC).", "r²SCAN+rVV10 states of a free atom in the DFT code (1 atoms): 40 s on 8 vCPUs (AMD EPYC).", "r²SCAN+rVV10 single points for the adatom's vibrations in the DFT code, 6 runs (81 atoms): 997 to 2,310 s each on 16 vCPUs (AMD EPYC, Intel Xeon).", "PBEsol relaxation of a bulk metal in the DFT code (1 atoms): 7 s on 8 vCPUs (AMD EPYC).", "PBEsol relaxation of a clean slab, 2 runs (80 atoms): 63 to 334 s each on 16 vCPUs (AMD EPYC).", "PBEsol single point of a clean slab, with the search for lower states, in the DFT code (80 atoms): 290 s on 16 vCPUs (AMD EPYC).", "PBEsol states of a free atom in the DFT code (1 atoms): 12 s on 8 vCPUs (AMD EPYC).", "PBEsol points that settle a minimum, and its search for lower states, in the DFT code, 3 runs (81 atoms): 361 to 472 s each on 16 vCPUs (AMD EPYC, Intel Xeon).", "PBEsol points that settle a saddle, and its search for lower states, in the DFT code, 4 runs (81 atoms): 423 to 1,290 s each on 16 vCPUs (AMD EPYC, Intel Xeon).", "RPBE relaxation of a bulk metal in the DFT code (1 atoms): 7 s on 8 vCPUs (AMD EPYC).", "RPBE relaxation of a clean slab, 2 runs (80 atoms): 54 to 359 s each on 16 vCPUs (AMD EPYC).", "RPBE single point of a clean slab, with the search for lower states, in the DFT code (80 atoms): 329 s on 16 vCPUs (AMD EPYC).", "RPBE states of a free atom in the DFT code (1 atoms): 14 s on 8 vCPUs (AMD EPYC).", "RPBE points that settle a minimum, and its search for lower states, in the DFT code, 3 runs (81 atoms): 499 to 1,204 s each on 16 vCPUs (AMD EPYC, Intel Xeon).", "RPBE points that settle a saddle, and its search for lower states, in the DFT code, 4 runs (81 atoms): 459 to 1,189 s each on 16 vCPUs (AMD EPYC, Intel Xeon)."]}